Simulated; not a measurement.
{"formula": "BaYb2CuO5", "space_group": "Pnma", "property": "relaxed structure and ground state", "method": {"name": "revPBE+D3", "program": "dft", "in_general": "The crystal is relaxed with density functional theory in a plane-wave PAW code, using revPBE+D3, with spin. That is revPBE, a GGA functional, with the D3(BJ) correction for dispersion forces. DFT starts from a learned potential's guess (PET-MAD or PET-OMat) where that lies near the starting structure, and from the starting structure too where the guess goes far. A few collinear magnetic orders are tried wherever a moment survives, and the relaxation keeps the starting symmetry unless such an order lowers it. All this is at 0 K, for perfectly ordered crystals, without zero-point energy, spin–orbit coupling or a Hubbard U.", "caveats": ["The ground state's runs didn't search the filling of the open d or f shell, so a state of lower energy, perhaps with a gap, may have been missed."]}, "notes": ["Yb's 4f electrons are in the valence. Functionals often place such levels poorly, and we haven't tested revPBE+D3 on them."], "values": {"volume_Å3_per_atom": 13.38, "density_g_per_cm3": 8.65, "formation_energy_eV_per_atom": -2.367, "band_gap_eV": 0.0, "magnetic_order": "ferrimagnetic", "net_spin_moment_μB_per_formula_unit": 1.01, "largest_atomic_spin_moment_μB": 0.7}, "structure": {"cell": {"a": 12.046, "b": 5.604, "c": 7.133}, "sites": [["Ba", "4c", 0.0961, 0.25, 0.0677], ["Yb", "4c", 0.2126, 0.25, 0.6129], ["Yb", "4c", 0.4266, 0.25, 0.8919], ["Cu", "4c", 0.3385, 0.25, 0.2786], ["O", "4c", 0.4008, 0.25, 0.58], ["O", "8d", 0.0672, 0.5087, 0.666], ["O", "8d", 0.2287, 0.0055, 0.3534]], "relaxed_in": "revPBE+D3", "starting_structure": "a measured one from the Crystallography Open Database", "before_relaxation": {"space_group": "Pnma", "cell": {"a": 12.065, "b": 5.615, "c": 7.057}, "sites": [["Ba", "4c", 0.0952, 0.25, 0.0708], ["Yb", "4c", 0.2116, 0.25, 0.6176], ["Yb", "4c", 0.4262, 0.25, 0.8972], ["Cu", "4c", 0.3406, 0.25, 0.2874], ["O", "4c", 0.3989, 0.25, 0.5847], ["O", "8d", 0.0671, 0.5065, 0.6649], ["O", "8d", 0.2279, 0.0025, 0.3594]]}}, "measured": ["Measured at an unlisted temperature: a = 12.065 Å, b = 5.615 Å and c = 7.057 Å (Salinas-Sanchez et al., Journal of Solid State Chemistry, 1992; COD 1006056). The relaxed volume is 0.7% larger. In the measured cell, the relaxed fractional coordinates put every atom within 0.07 Å of its measured place."], "notes_on_the_results": {"notes": ["Relaxed BaYb₂CuO₅: space group Pnma, 36 atoms in the primitive cell, 13.38 Å³ per atom, 8.65 g/cm³", "Neighbours: Ba has 11 O at 2.58 to 3.23 Å. Yb1 has 7 O (1 at 2.28, 4 at 2.31 and 2 at 2.34 Å). Yb2 has 7 O at 2.25 to 2.38 Å and 1 Cu at 2.95 Å. Cu has 5 O (2 at 1.94, 2 at 1.98 and 1 at 2.28 Å) and 2 Yb at 2.83 and 2.95 Å [CuO₅ square pyramid]. O1 has 2 Yb at 2.25 and 2.28 Å, 1 Cu at 2.28 Å and 3 Ba (1 at 2.58 and 2 at 2.80 Å). O2 and O3 have 1 Cu at 1.94 to 1.98 Å, 3 Yb at 2.27 to 2.38 Å and 2 Ba at 2.93 to 3.23 Å. The shortest Yb–Yb distance is 3.26 Å, Ba–Cu 3.28 Å, Ba–Yb 3.53 Å and Ba–Ba 3.76 Å.", "Formation energy: −2.367 eV per atom, from bcc Ba (space group Im-3m), fcc Yb (space group Fm-3m), fcc Cu (space group Fm-3m) and O₂ molecules.", "Magnetism: ferrimagnetic, with a net moment of 1.01 μB per formula unit (μ₀M = 0.098 T). The moments within atomic spheres, whose radii are about 0.4 of each atom's shortest bond and so grow with it, are Yb1 0.70, Yb2 0.61, Cu −0.29, O1 0.07 μB.", "This is the lowest state found from 43 collinear starts. On the structure relaxed from parallel spins, rougher runs with fewer k-points give the states these energies in meV per Yb, by the share of pairs that are opposed: this order (none of Cu–Cu at 5.01 Å, none of Yb1–Yb2 at 3.26 Å, none of Yb1–Yb1 at 4.62 Å and all of Cu–Yb1 at 2.83 Å), 0; none of Cu–Cu at 5.01 Å, half of Yb1–Yb2 at 3.26 Å, none of Yb1–Yb1 at 4.62 Å and half of Cu–Yb1 at 2.83 Å, +1.6; all of Cu–Cu at 5.01 Å, half of Yb1–Yb2 at 3.26 Å, none of Yb1–Yb1 at 4.62 Å and half of Cu–Yb1 at 2.83 Å, +3.5. Some spins of a parallel start turned over by themselves, so there is no relaxed parallel state to compare with. The list leaves out further states, from +3.6 up.", "Band gap (revPBE+D3): none, or under 0.05 eV, as the valence and conduction bands touch or nearly do. The density of states at the Fermi level, averaged over about 0.1 eV, is 1.31 per eV per atom. Its spin polarisation is 98%, in favour of the minority spin. It is on the verge of being a half-metal, and isn't counted as one: the majority spin has a gap of 0.30 eV, with the Fermi level within 0.05 eV of its upper edge."]}, "run_times": {"this_calculation": ["The learned potential PET-MAD, first guess at the structure, which DFT may not use (36 atoms): 11 s on 4 vCPUs (Intel Xeon).", "revPBE+D3 single point, 2 runs (36 atoms): 24 s (48 k-points, light settings) and 7.5 min (16 k-points, spin-polarised) on 4 vCPUs.", "revPBE+D3 single point, 35 runs (spin-polarised, light settings): from 56 s to 25 min (both of those: 36 atoms, 48 k-points) on 16 vCPUs, summing to 4.2 h.", "revPBE+D3 single point, 11 runs (spin-polarised): from 1.7 min (72 atoms, 36 k-points, light settings) to 35 min (72 atoms, 24 k-points, light settings) on 32 vCPUs, summing to 3.6 h.", "revPBE+D3 relaxation (36 atoms, 105 k-points, spin-polarised, 9 steps): 9.3 min on 16 vCPUs (AMD EPYC).", "revPBE+D3 single point, with its SCF unconverged, 8 runs (spin-polarised): from 2.1 min (36 atoms, 48 k-points, light settings) to 12 min (36 atoms, 180 k-points) on 16 vCPUs, summing to 69 min.", "revPBE+D3 single point with band energies, 3 runs (36 atoms, 180 k-points, spin-polarised): from 3.0 min (bands at 10 k-points) to 9.2 min (bands at 29 k-points) on 16 vCPUs, summing to 21 min.", "s-dftd3, D3 dispersion energies at several volumes (36 atoms): 1 s on 4 vCPUs (AMD EPYC).", "Together these used 210 vCPU-hours."]}}